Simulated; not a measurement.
{"material": "amorphous Si₈₃La₁₇ oxynitride with 47% N", "nominal_atomic_percent": {"La": 6.67, "N": 28.57, "O": 32.22, "Si": 32.54}, "how_its_cells_were_made": "The learned potential PET-MAD-S 1.6 cooled 6 melts of about 100 atoms (starting temperature 3800 to 4200 K) at 84 to 91 K/ps, with its pressure corrected to DFT's, to 45% of their starting temperature, and then to 300 K in a few ps. VASP, in r²SCAN+rVV10 without spin, then relaxed each glass's atoms and volume at 0 K. Springs kept the hot anions from pairing. So fast a quench leaves more disorder than a real glass has, and the composition may really crystallise or unmix.", "cells": 6, "density": {"method": "The volume that VASP's r²SCAN+rVV10 gave after the learned potential's quench.", "known_error": "It was 4% from the measured density (root mean square) in 45 oxide glasses and dense films.", "g_per_cm3": 3.54}, "thermal_conductivity": {"method": "Calculated by the harmonic theory of Allen and Feldman, in r²SCAN+rVV10 without spin, by our plane-wave PAW DFT code. That relaxed each cell's atoms again at its volume, to 0.003 eV/Å, and found its force constants by perturbation theory, at 500 eV and Γ. They were interpolated to 4×4×4 wavevectors, with the long-ranged forces of the Born charges. A mode's diffusivity sums its couplings to the others by the heat flux, and we gave that sum's delta function a Gaussian's standard deviation of 1.5 to 1.6 meV, which is four spacings of the lower half of the modes. The modes have Bose–Einstein statistics, and the structure is frozen at every temperature. Anharmonicity, the long free paths of sound waves, any electrons' heat and a film's interfaces are left out.", "known_error": "It usually reads low, and it failed its check on films. For about 55 bulk oxide glasses at room temperature, it gave a median 0.8 of the measured value, and 0.65 to 1.1 for eight in ten. About a quarter of those were measured as diffusivities, which we multiplied by our own heat capacities. For 19 oxide and nitride films the median was 0.8 too, but that range was 0.5 to 1.6, and it predicted the changes between one laboratory's films no better than assuming none. In–Zn and In–Ga–Zn oxides read 0.45 to 0.75, and no oxide of Hf or Zr could be checked. Other temperatures are nearly unchecked, and the cold values can be much lower still, as Si₃N₄'s was at 100 K.", "numerical_tests": "In tests on three to fourteen oxide cells each, other k-points, a higher cutoff or HSE06 moved the value at 300 K by under 2%. Twice the atoms moved Al₂O₃'s by 2%, and SiO₂'s by −1 ± 8%. VASP's force constants, with our own sum, agreed within 3% in two cells.", "at_300_k_w_per_m_k": 0.875, "its_standard_error_over_the_cells": 0.02, "by_cell_at_300_k_w_per_m_k": {"1": 0.887, "2": 0.846, "3": 0.926, "4": 0.803, "5": 0.863, "6": 0.926}, "thermal_diffusivity_at_300_k_mm2_per_s": 0.45, "by_temperature_w_per_m_k": {"100 K": 0.365, "150 K": 0.551, "200 K": 0.691, "250 K": 0.796, "300 K": 0.875, "400 K": 0.983, "500 K": 1.05, "600 K": 1.09}}, "minimum_thermal_conductivity": {"method": "Cahill and Pohl's formula, for comparison, with the speeds of sound from Voigt's averages of VASP's r²SCAN+rVV10 elastic constants. For those a learned potential proposed how the ions follow a strain.", "known_error": "For about 75 oxides and nitrides, the value at 300 K was a median 1.0 times the measured one, and 0.7 to 1.6 for eight in ten. Such cells' Young's moduli average about a fifth under the measured ones, so the speeds are probably a tenth low.", "longitudinal_and_transverse_speeds_km_per_s": [6.76, 3.79], "at_300_k_w_per_m_k": 1.2, "at_high_temperature_w_per_m_k": 1.4}, "thermodynamics": {"method": "Our harmonic sums over the same r²SCAN+rVV10 modes of our DFT code, at constant volume.", "known_error": "They weren't checked against measurements. They leave out anharmonicity, expansion, the glass transition and the configurational entropy.", "heat_capacity_j_per_g_k": {"100 K": 0.186, "150 K": 0.299, "200 K": 0.397, "250 K": 0.48, "300 K": 0.55, "400 K": 0.654, "500 K": 0.722, "600 K": 0.768}, "vibrational_entropy_at_300_k_j_per_k_and_mole_of_atoms": 14.0, "zero_point_energy_mev_per_atom": 99.7}, "vibrations": {"method": "Our sums over the same harmonic r²SCAN+rVV10 modes and Allen–Feldman diffusivities of our DFT code, with the cells pooled. A participation ratio is 1 where all atoms share a mode's energy equally.", "known_error": "They weren't checked against measurements. In four cells of various glasses, VASP's wavenumbers agreed within about 5 cm⁻¹ (root mean square). So small a cell describes the lowest band poorly, and overstates a localised mode's participation ratio.", "columns": ["per cent of the modes", "their mean diffusivity in mm²/s", "per cent of the conductivity at 300 K", "their mean participation ratio at Γ", "per cent of the infrared intensity at Γ, by the Born charges of every cell"], "by_wavenumber_per_cm": {"0 to 100": [5.5, 0.623, 12.5, 0.09, 0.6], "100 to 200": [11.2, 0.555, 21.7, 0.34, 2.1], "200 to 300": [12.1, 0.536, 21.1, 0.45, 2.5], "300 to 400": [12.9, 0.483, 18.2, 0.45, 4.5], "400 to 500": [11.8, 0.42, 12.6, 0.46, 8.4], "500 to 600": [7.4, 0.316, 5.1, 0.39, 5.1], "600 to 700": [6.3, 0.275, 3.0, 0.31, 4.9], "700 to 800": [7.1, 0.185, 1.8, 0.25, 10.6], "800 to 900": [7.3, 0.191, 1.5, 0.2, 20.8], "900 to 1000": [7.3, 0.201, 1.2, 0.17, 20.2], "1000 to 1100": [6.4, 0.238, 1.0, 0.16, 12.0], "1100 to 1200": [3.7, 0.188, 0.3, 0.09, 6.8], "1200 to 1300": [0.7, 0.074, 0.0, 0.03, 1.0], "1300 to 1400": [0.1, 0.031, 0.0, 0.02, 0.4]}}, "dielectric_response": {"method": "Perturbation theory in r²SCAN+rVV10 by our DFT code, on a shifted 2×2×2 mesh, with the ions' part from the harmonic modes at Γ. One soft mode can dominate that part in a cell, so these are medians over every cell.", "known_error": "These weren't themselves checked against measurements. In 356 oxide cells both constants were a median 2% above those of a method in VASP, whose static constant erred by about 25% against measured oxides. That one was 1.6 to 1.8 times too high for five of nine films with much La or Zr, and only 0.4 to 0.6 of the four highest measured constants, those of Nb₂O₅, SrTa₂O₆, LaLuO₃ and a bismuth borate.", "electronic_dielectric_constant": 3.45, "static_dielectric_constant": 9.99, "mean_born_charges_e": {"La": 4.01, "N": -2.33, "O": -2.01, "Si": 3.23}}, "run_times": ["r²SCAN+rVV10 relaxation, perturbation theory with a field and Allen–Feldman sums in our DFT code, 6 runs (97 to 102 atoms): 386 to 488 s each on 16 vCPUs (AMD EPYC)."]}